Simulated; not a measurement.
{"formula": "Mo17O47", "space_group": "P1", "property": "Bader charges", "method": {"name": "r²SCAN+U (U = 2.7 eV on Mo), with Bader's analysis of the density", "program": "our DFT code", "known_error": "In our tests on over 100 crystals, our DFT code's and VASP's mean charges of an element differed by 0.01 e in the median, and by about 0.3 e at most, in perchlorates, where our DFT code's match a calculation with all the electrons."}, "notes": ["Sites are numbered by element in the order of the structure's list, and are given only where an element's atoms differ by 0.05 e or more.", "A Bader charge is not an oxidation state: in a salt it's usually smaller, and in an alloy it also counts how the atoms share the space.", "Our own script averages the atoms' charges, and gives any maximum of the density on a bond between two like atoms of a non-metal or metalloid to those atoms.", "Electrons between the atoms, as in an electride, count as an atom's unless the density has a maximum there.", "The remaining notes are on the crystal's structure and ground state.", "r²SCAN+U can choose the wrong magnetic order, or give one to a crystal that really has none."], "caution": "The crystal's structure or ground state is in some doubt; see the notes after the results.", "values": {"mean_charges_e": {"Mo": 2.82, "O": -1.02}, "charges_of_unlike_sites_e": {"Mo1": 2.88, "Mo2": 2.87, "Mo3": 2.86, "Mo4": 2.55, "Mo5": 2.56, "Mo6": 2.75, "Mo7": 2.82, "Mo8": 2.89, "Mo9": 2.88, "Mo10": 2.74, "Mo11": 2.92, "Mo12": 2.92, "Mo13": 2.91, "Mo14": 2.7, "Mo15": 2.91, "Mo16": 2.91, "Mo17": 2.9, "O1": -1.03, "O2": -1.01, "O3": -0.98, "O4": -1.12, "O5": -1.0, "O6": -1.01, "O7": -1.02, "O8": -1.13, "O9": -0.96, "O10": -1.11, "O11": -0.98, "O12": -1.04, "O13": -1.02, "O14": -1.14, "O15": -0.98, "O16": -1.04, "O17": -1.01, "O18": -1.14, "O19": -0.96, "O20": -1.02, "O21": -1.03, "O22": -1.13, "O23": -0.99, "O24": -1.13, "O25": -1.14, "O26": -0.99, "O27": -1.12, "O28": -1.14, "O29": -1.02, "O30": -0.97, "O31": -0.97, "O32": -0.96, "O33": -0.97, "O34": -0.97, "O35": -0.97, "O36": -0.98, "O37": -0.97, "O38": -1.02, "O39": -0.98, "O40": -1.02, "O41": -0.97, "O42": -0.97, "O43": -1.0, "O44": -0.97, "O45": -0.96, "O46": -0.97, "O47": -0.97}, "mean_basin_volumes_Å3": {"Mo": 9.2, "O": 14.2}}, "structure": {"cell": {"a": 3.861, "b": 12.322, "c": 18.798, "alpha": 77.41, "beta": 90, "gamma": 90.04}, "sites": [["Mo", "1a", 0, 0, 0], ["Mo", "1a", 0.0071, 0.2537, 0.3223], ["Mo", "1a", 0.0075, 0.6899, 0.391], ["Mo", "1a", 0.0544, 0.1649, 0.1445], ["Mo", "1a", 0.0599, 0.7785, 0.5689], ["Mo", "1a", 0.06, 0.7301, 0.0728], ["Mo", "1a", 0.0898, 0.2123, 0.6415], ["Mo", "1a", 0.1092, 0.861, 0.2069], ["Mo", "1a", 0.1019, 0.1891, 0.8173], ["Mo", "1a", 0.1294, 0.4758, 0.8559], ["Mo", "1a", 0.117, 0.5483, 0.2325], ["Mo", "1a", 0.1219, 0.3952, 0.4808], ["Mo", "1a", 0.9844, 0.468, 0.05], ["Mo", "1a", 0.9785, 0.7475, 0.9013], ["Mo", "1a", 0.9831, 0.0827, 0.5075], ["Mo", "1a", 0.9867, 0.4743, 0.6626], ["Mo", "1a", 0.9872, 0.9393, 0.715], ["O", "1a", 0.0372, 0.1361, 0.408], ["O", "1a", 0.0408, 0.3328, 0.1049], ["O", "1a", 0.0446, 0.1083, 0.0481], ["O", "1a", 0.0395, 0.6419, 0.9949], ["O", "1a", 0.0409, 0.8332, 0.6642], ["O", "1a", 0.0386, 0.6094, 0.6072], ["O", "1a", 0.0402, 0.8661, 0.8071], ["O", "1a", 0.0416, 0.0622, 0.6183], ["O", "1a", 0.0476, 0.1893, 0.2482], ["O", "1a", 0.0468, 0.2967, 0.7177], ["O", "1a", 0.0411, 0.9375, 0.5192], ["O", "1a", 0.06, 0.6271, 0.8536], ["O", "1a", 0.0489, 0.4391, 0.9611], ["O", "1a", 0.0488, 0.8438, 0.9758], ["O", "1a", 0.0566, 0.0064, 0.1945], ["O", "1a", 0.0501, 0.0736, 0.9013], ["O", "1a", 0.0526, 0.5041, 0.7508], ["O", "1a", 0.0547, 0.7128, 0.1823], ["O", "1a", 0.0479, 0.7535, 0.4657], ["O", "1a", 0.0505, 0.3997, 0.2557], ["O", "1a", 0.0527, 0.8073, 0.3065], ["O", "1a", 0.0547, 0.098, 0.7384], ["O", "1a", 0.0628, 0.3555, 0.397], ["O", "1a", 0.0529, 0.2311, 0.5317], ["O", "1a", 0.0536, 0.5616, 0.1225], ["O", "1a", 0.0596, 0.5875, 0.3164], ["O", "1a", 0.0534, 0.8843, 0.0947], ["O", "1a", 0.0605, 0.3805, 0.5908], ["O", "1a", 0.0553, 0.5431, 0.4578], ["O", "1a", 0.0619, 0.3073, 0.8554], ["O", "1a", 0.5365, 0.4806, 0.0492], ["O", "1a", 0.5343, 0.7595, 0.8967], ["O", "1a", 0.5335, 0.0889, 0.5096], ["O", "1a", 0.5388, 0.4609, 0.6636], ["O", "1a", 0.5386, 0.9533, 0.7115], ["O", "1a", 0.5463, 0.2591, 0.328], ["O", "1a", 0.545, 0.992, 0.998], ["O", "1a", 0.5503, 0.1667, 0.143], ["O", "1a", 0.5474, 0.6839, 0.3856], ["O", "1a", 0.549, 0.7765, 0.57], ["O", "1a", 0.5563, 0.1819, 0.8135], ["O", "1a", 0.5623, 0.8549, 0.2054], ["O", "1a", 0.5496, 0.7293, 0.0732], ["O", "1a", 0.5506, 0.2127, 0.6401], ["O", "1a", 0.5723, 0.4625, 0.8564], ["O", "1a", 0.5658, 0.5522, 0.225], ["O", "1a", 0.57, 0.3905, 0.4884]], "relaxed_in": "r²SCAN+U (U = 2.7 eV on Mo)", "starting_structure": "a guess, made by putting other elements into another crystal's structure, and relaxing or resizing it with learned potentials"}, "ground_state": {"method": "r²SCAN+U", "program": "our DFT code", "energy_above_hull_meV_per_atom": 8, "magnetic_order": "ferrimagnetic", "kind_of_order_is_decided_in_this_method": false}, "notes_on_the_results": {"notes": ["The basins leave out 5% of the cell, where the density is under 0.001 electrons per bohr³.", "The remaining notes are on the crystal's structure and ground state.", "The magnetic order is undecided, since the lowest states are too close to rank with confidence.", "The ground state's Fermi level lies about 1.6 eV above a gap of about 0.3 eV, with 8 electrons between them for every 64 atoms.", "A U works against bonds between atoms of Mo or W, and favours moments in their place. In this crystal, atoms of Mo or W have moments, and their polyhedra share edges or faces. Not all such neighbours really bond. But if these do, their moments, their couplings and the gap may be false, and a form with shorter bonds may be more stable. An oxide may also seem much more stable than it is: of 36 with such moments, the U lowered the energy above the hull in 28, and by over 100 meV per atom in 11.", "The crystal comes out as a metal with its U, which suits insulators: a U favours moments, and an order of charges or orbitals that would open a gap can be missed."]}, "run_times": {"this_property": ["Our DFT code, r²SCAN+U single point with Bader charges (64 atoms, 112 k-points, spin-polarised): 12 min on 32 vCPUs (Intel Xeon)."]}}